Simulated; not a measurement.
{"series": "CH3CH(CH3)NH*, on the clean faces of conductors", "what_changes": "the face", "about": "These values are gathered from the members' own records, and the series may have further members that aren't given here. A pair of members is compared in the methods that have both. The methods disagree on it if two put it in opposite orders, each by more than any stated margin, and it's otherwise too close to tell if one is within that margin. Signs are counted likewise. A percentage is null where the mean size is within the margin. Agreement between methods doesn't show that they're right.", "quantities": [{"quantity": "the energy of 3 CH4(g) + NH3(g) → CH3CH(CH3)NH* + 3.5 H2(g), in eV", "methods_and_checks": ["Plane-wave PAW DFT. rev-vdW-DF2 made the structures and vibrations, from starts that learned potentials proposed, and r²SCAN+rVV10, optB88-vdW and RPBE are single points on those structures. optB88-vdW is close kin to rev-vdW-DF2, so their agreement shows little, and RPBE has no dispersion, so it binds large fragments too weakly. A star marks what is adsorbed. Each fragment is alone in its cell on a clean face, where a film that grows is crowded and rough. Energies are electronic, with no zero-point energy unless they say so. Against 9 binding energies of H, O and small molecules on Ru, Rh and Ir, derived from measurements, the mean absolute error was 0.33 eV (29% of the mean size) in rev-vdW-DF2, 0.49 (43%) in r²SCAN+rVV10, 0.33 (29%) in optB88-vdW and 0.29 (25%) in RPBE. In rev-vdW-DF2, all of them were too strong. RPBE's error is mostly that of NH₃ and two alkanes, which it binds too weakly or not at all. In rev-vdW-DF2, 7 differences between them of over 0.2 eV (0.61 on average) were 25% off, and 100% had the right sign. So rev-vdW-DF2 missed our pass mark (0.2 eV and 25%, with differences under 50% off and 85% right in sign). Trends between faces are barely tested. No measured case had a halogen, a precursor or a large ligand, or was on Mo or a compound."], "members": [{"member": "CoSi₂(110)", "rev-vdW-DF2": 0.64, "r²SCAN+rVV10": 0.77, "optB88-vdW": 0.57, "RPBE": 2.04}, {"member": "CoSi₂(111)", "rev-vdW-DF2": 0.89, "r²SCAN+rVV10": 0.94, "optB88-vdW": 0.85, "RPBE": 2.24}, {"member": "NiAl(100)", "rev-vdW-DF2": 0.12, "r²SCAN+rVV10": 0.28, "optB88-vdW": 0.01, "RPBE": 1.36}, {"member": "NiAl(110)", "rev-vdW-DF2": 1.38, "r²SCAN+rVV10": 1.56, "optB88-vdW": 1.29, "RPBE": 2.74}, {"member": "NiSi(010)", "rev-vdW-DF2": 0.68, "r²SCAN+rVV10": 0.79, "optB88-vdW": 0.62, "RPBE": 2.1}, {"member": "NiSi(111)", "rev-vdW-DF2": 0.76, "r²SCAN+rVV10": 0.86, "optB88-vdW": 0.7, "RPBE": 1.97}, {"member": "NiSi₂(111)", "rev-vdW-DF2": 1.0, "r²SCAN+rVV10": 1.13, "optB88-vdW": 0.89, "RPBE": 2.16}, {"member": "Ni₂Al₃(10-11)", "rev-vdW-DF2": 0.22, "r²SCAN+rVV10": 0.41, "optB88-vdW": 0.12, "RPBE": 1.38}, {"member": "η₂-CuAl(001)", "rev-vdW-DF2": 0.62, "r²SCAN+rVV10": 0.9, "optB88-vdW": 0.47, "RPBE": 1.85}], "agreement": {"margin": 0.05, "all methods but RPBE": {"on_each_member's_sign": {"agree": 8, "disagree": 0, "too_close_to_tell": 1}, "on_each_pair's_order": {"agree": 30, "disagree": 2, "too_close_to_tell": 4}}, "all methods": {"on_each_member's_sign": {"agree": 8, "disagree": 0, "too_close_to_tell": 1}, "on_each_pair's_order": {"agree": 27, "disagree": 5, "too_close_to_tell": 4}}, "r²SCAN+rVV10 against rev-vdW-DF2": {"on_each_member's_sign": {"agree": 9, "disagree": 0}, "on_each_pair's_order": {"agree": 31, "disagree": 1, "too_close_to_tell": 4}, "mean_difference": 0.148, "mean_absolute_difference_as_percent_of_the_mean_size": 21.1, "mean_absolute_difference_in_changes_between_members_as_percent_of_their_mean_size": 16.9}, "optB88-vdW against rev-vdW-DF2": {"on_each_member's_sign": {"agree": 8, "disagree": 0, "too_close_to_tell": 1}, "on_each_pair's_order": {"agree": 33, "disagree": 0, "too_close_to_tell": 3}, "mean_difference": -0.0878, "mean_absolute_difference_as_percent_of_the_mean_size": 12.5, "mean_absolute_difference_in_changes_between_members_as_percent_of_their_mean_size": 9.0}, "RPBE against rev-vdW-DF2": {"on_each_member's_sign": {"agree": 9, "disagree": 0}, "on_each_pair's_order": {"agree": 30, "disagree": 3, "too_close_to_tell": 3}, "mean_difference": 1.28, "mean_absolute_difference_as_percent_of_the_mean_size": 182.7, "mean_absolute_difference_in_changes_between_members_as_percent_of_their_mean_size": 27.1}}}]}